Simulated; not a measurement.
{"material": "amorphous Al₁O₀.₃₃N₀.₇₈ on 4H-SiC", "family": "amorphous insulators on GaN and silicon carbide", "design": {"channel": "4H-SiC", "host": "Al", "guest": null, "share": 0.4, "nitrogen": 0.7}, "what": "one periodic stack of amorphous Al₁O₀.₃₃N₀.₇₈ and 4H-SiC(0001), with two interfaces", "formula": "Al63C120H24N55O24Si120", "method": "Quenched from the melt with the learned potential PET-MAD, and partly relaxed in r²SCAN with the channel's inner planes held. The barriers use this stack's line-up, HSE06 edges for the channel, and dielectric-dependent PBE0 edges for the vibrating glass. The channel is two mirrored halves, whose backs are capped with hydrogen and face each other across a gap.", "check_against_measurements": {"summary": "Barriers for holes were compared with 18 photoemission values from three groups, mostly of simple oxides on GaN. A change of insulator within one group's values was 0.63 eV off, against 1.03 eV for predicting no change, but among the metal oxides alone it was hardly better than predicting no change. Barriers for electrons failed the same check (1.6 eV off, no better than no change), and oxynitrides, the interface's own dipole and the other properties are unchecked.", "properties": {"barrier for holes": {"bar": "missed, with an error in a change of 0.63 eV, where 0.5 was allowed and predicting no change gives 1.03", "least_change_taken_as_resolved": "0.65 eV"}}, "failed": {"barrier for electrons": "an error in a change of 1.63 eV, against a bar of 0.50 and 1.60 for predicting no change"}}, "known_limit": "Against 12 measured cases on GaN and SiC, ten of this method's conduction edges were within about 0.8 eV, as often high as low. MgO's was about 3 eV too low, and that of an oxide of Al and Ti 1.5 eV too high. So a change in the barrier for electrons between insulators was no better than predicting none.", "caveats": ["By our own rule, a cell is partly crystallised if its cations' strongest Bragg peak is over half a perfect crystal's. Glassy ones have 0.15 to 0.4 of it, and some lie between.", "The hybrid's gaps of these glasses can miss those of real films by about 2 eV either way. Silica's is 9.9 eV against a measured 8.9 (Afanas'ev and Stesmans, 2000), and MgO's barriers on GaN are 2.3 eV for holes and 0.1 for electrons, against a measured 1.2 and 2.8 (Supardan and colleagues, 2019)."], "quench_ps": 13.8, "partly_crystallised": false, "strongest_bragg_peak_of_the_cations": 0.465, "barriers_ev": {"electrons": 0.566, "holes": 0.66}, "r2scan_gap_at_one_k_point_ev": 1.53, "largest_force_left_ev_angstrom": 0.079, "structure_from_learned_potential": {"lattice_angstrom": [[9.228, 5.328, 0.0], [-9.228, 5.328, 0.0], [0.0, 0.0, 45.231]], "sites_fractional": [["Si", 0.9974, 0.5023, 0.6068], ["Si", 0.1685, 0.8375, 0.6088], ["Si", 0.0009, 0.0106, 0.6081], ["Si", 0.1662, 0.3379, 0.606], ["Si", 0.327, 0.6666, 0.6062], ["Si", 0.3336, 0.1778, 0.6091], ["Si", 0.4989, 0.5089, 0.605], ["Si", 0.6694, 0.838, 0.6058], ["Si", 0.4971, 0.0011, 0.6071], ["Si", 0.6618, 0.337, 0.6055], ["Si", 0.8345, 0.6722, 0.6071], ["Si", 0.8289, 0.1693, 0.6048], ["C", 0.1623, 0.6692, 0.5928], ["C", 0.333, 0.0063, 0.5944], ["C", 0.1674, 0.1724, 0.5929], ["C", 0.3302, 0.5032, 0.5914], ["C", 0.4976, 0.8349, 0.5927], ["C", 0.497, 0.339, 0.5921], ["C", 0.6688, 0.6714, 0.5916], ["C", 0.834, 0.0047, 0.5917], ["C", 0.6611, 0.168, 0.5919], ["C", 0.833, 0.5034, 0.5925], ["C", 0.0022, 0.8403, 0.5941], ["C", 0.999, 0.3373, 0.5925], ["Si", 0.1656, 0.6672, 0.5507], ["Si", 0.3331, 0.0013, 0.5513], ["Si", 0.1669, 0.1674, 0.5508], ["Si", 0.3328, 0.5003, 0.55], ["Si", 0.4996, 0.8337, 0.5506], ["Si", 0.499, 0.3338, 0.5505], ["Si", 0.6673, 0.6674, 0.5502], ["Si", 0.8338, 0.0005, 0.5503], ["Si", 0.665, 0.1662, 0.5502], ["Si", 0.8335, 0.5009, 0.5505], ["Si", 0.0006, 0.8348, 0.5513], ["Si", 0.0001, 0.3342, 0.5503], ["C", 0.1667, 0.5, 0.5364], ["C", 0.3333, 0.8333, 0.5364], ["C", 0.1667, 1.0, 0.5364], ["C", 0.3333, 0.3333, 0.5364], ["C", 0.5, 0.6667, 0.5364], ["C", 0.5, 0.1667, 0.5364], ["C", 0.6667, 0.5, 0.5364], ["C", 0.8333, 0.8333, 0.5364], ["C", 0.6667, 1.0, 0.5364], ["C", 0.8333, 0.3333, 0.5364], ["C", 0.0, 0.6667, 0.5364], ["C", 0.0, 0.1667, 0.5364], ["Si", 0.1667, 0.5, 0.4945], ["Si", 0.3333, 0.8333, 0.4945], ["Si", 0.1667, 1.0, 0.4945], ["Si", 0.3333, 0.3333, 0.4945], ["Si", 0.5, 0.6667, 0.4945], ["Si", 0.5, 0.1667, 0.4945], ["Si", 0.6667, 0.5, 0.4945], ["Si", 0.8333, 0.8333, 0.4945], ["Si", 0.6667, 1.0, 0.4945], ["Si", 0.8333, 0.3333, 0.4945], ["Si", 0.0, 0.6667, 0.4945], ["Si", 0.0, 0.1667, 0.4945], ["C", 0.1667, 0.6667, 0.4806], ["C", 0.3333, 0.0, 0.4806], ["C", 0.1667, 0.1667, 0.4806], ["C", 0.3333, 0.5, 0.4806], ["C", 0.5, 0.8333, 0.4806], ["C", 0.5, 0.3333, 0.4806], ["C", 0.6667, 0.6667, 0.4806], ["C", 0.8333, 0.0, 0.4806], ["C", 0.6667, 0.1667, 0.4806], ["C", 0.8333, 0.5, 0.4806], ["C", 0.0, 0.8333, 0.4806], ["C", 0.0, 0.3333, 0.4806], ["Si", 0.1667, 0.6667, 0.4389], ["Si", 0.3333, 0.0, 0.4389], ["Si", 0.1667, 0.1667, 0.4389], ["Si", 0.3333, 0.5, 0.4389], ["Si", 0.5, 0.8333, 0.4389], ["Si", 0.5, 0.3333, 0.4389], ["Si", 0.6667, 0.6667, 0.4389], ["Si", 0.8333, 0.0, 0.4389], ["Si", 0.6667, 0.1667, 0.4389], ["Si", 0.8333, 0.5, 0.4389], ["Si", 0.0, 0.8333, 0.4389], ["Si", 0.0, 0.3333, 0.4389], ["C", 1.0, 0.5, 0.4251], ["C", 0.1667, 0.8333, 0.4251], ["C", 0.0, 0.0, 0.4251], ["C", 0.1667, 0.3333, 0.4251], ["C", 0.3333, 0.6667, 0.4251], ["C", 0.3333, 0.1667, 0.4251], ["C", 0.5, 0.5, 0.4251], ["C", 0.6667, 0.8333, 0.4251], ["C", 0.5, 1.0, 0.4251], ["C", 0.6667, 0.3333, 0.4251], ["C", 0.8333, 0.6667, 0.4251], ["C", 0.8333, 0.1667, 0.4251], ["Si", 1.0, 0.5, 0.3832], ["Si", 0.1667, 0.8333, 0.3832], ["Si", 0.0, 0.0, 0.3832], ["Si", 0.1667, 0.3333, 0.3832], ["Si", 0.3333, 0.6667, 0.3832], ["Si", 0.3333, 0.1667, 0.3832], ["Si", 0.5, 0.5, 0.3832], ["Si", 0.6667, 0.8333, 0.3832], ["Si", 0.5, 1.0, 0.3832], ["Si", 0.6667, 0.3333, 0.3832], ["Si", 0.8333, 0.6667, 0.3832], ["Si", 0.8333, 0.1667, 0.3832], ["C", 0.1667, 0.6667, 0.3693], ["C", 0.3333, 0.0, 0.3693], ["C", 0.1667, 0.1667, 0.3693], ["C", 0.3333, 0.5, 0.3693], ["C", 0.5, 0.8333, 0.3693], ["C", 0.5, 0.3333, 0.3693], ["C", 0.6667, 0.6667, 0.3693], ["C", 0.8333, 0.0, 0.3693], ["C", 0.6667, 0.1667, 0.3693], ["C", 0.8333, 0.5, 0.3693], ["C", 0.0, 0.8333, 0.3693], ["C", 0.0, 0.3333, 0.3693], ["H", 0.1667, 0.6667, 0.3456], ["H", 0.3333, 0.0, 0.3456], ["H", 0.1667, 0.1667, 0.3456], ["H", 0.3333, 0.5, 0.3456], ["H", 0.5, 0.8333, 0.3456], ["H", 0.5, 0.3333, 0.3456], ["H", 0.6667, 0.6667, 0.3456], ["H", 0.8333, 0.0, 0.3456], ["H", 0.6667, 0.1667, 0.3456], ["H", 0.8333, 0.5, 0.3456], ["H", 0.0, 0.8333, 0.3456], ["H", 0.0, 0.3333, 0.3456], ["Si", 0.0027, 0.5054, 0.9997], ["Si", 0.1708, 0.8336, 0.0005], ["Si", 0.0033, 0.0029, 0.0002], ["Si", 0.1722, 0.3337, 0.0012], ["Si", 0.3377, 0.6671, 0.0004], ["Si", 0.3352, 0.1684, 0.0004], ["Si", 0.5029, 0.4998, 0.0009], ["Si", 0.6718, 0.8334, 0.0], ["Si", 0.5031, 0.999, 0.0012], ["Si", 0.6624, 0.3309, 0.0013], ["Si", 0.8327, 0.6635, 0.999], ["Si", 0.8335, 0.1693, 0.998], ["C", 0.1704, 0.6684, 0.0141], ["C", 0.3362, 0.0012, 0.0138], ["C", 0.1685, 0.1659, 0.0146], ["C", 0.3362, 0.5015, 0.0146], ["C", 0.5041, 0.8335, 0.014], ["C", 0.4984, 0.3331, 0.0155], ["C", 0.6692, 0.6675, 0.0143], ["C", 0.836, 0.0028, 0.0132], ["C", 0.6682, 0.1657, 0.0137], ["C", 0.8341, 0.4986, 0.0139], ["C", 0.0027, 0.8342, 0.0126], ["C", 0.0019, 0.3355, 0.0128], ["Si", 0.1671, 0.6667, 0.0559], ["Si", 0.3338, 0.0004, 0.0559], ["Si", 0.167, 0.1665, 0.0561], ["Si", 0.3339, 0.5004, 0.056], ["Si", 0.5008, 0.833, 0.0559], ["Si", 0.4994, 0.3334, 0.0563], ["Si", 0.6672, 0.6668, 0.0557], ["Si", 0.8338, 0.0008, 0.0554], ["Si", 0.6675, 0.1665, 0.0557], ["Si", 0.8335, 0.4998, 0.0556], ["Si", 0.0003, 0.8334, 0.0553], ["Si", 0.9998, 0.3336, 0.0552], ["C", 0.1667, 0.5, 0.0695], ["C", 0.3333, 0.8333, 0.0695], ["C", 0.1667, 1.0, 0.0695], ["C", 0.3333, 0.3333, 0.0695], ["C", 0.5, 0.6667, 0.0695], ["C", 0.5, 0.1667, 0.0695], ["C", 0.6667, 0.5, 0.0695], ["C", 0.8333, 0.8333, 0.0695], ["C", 0.6667, 1.0, 0.0695], ["C", 0.8333, 0.3333, 0.0695], ["C", 0.0, 0.6667, 0.0695], ["C", 0.0, 0.1667, 0.0695], ["Si", 0.1667, 0.5, 0.1113], ["Si", 0.3333, 0.8333, 0.1113], ["Si", 0.1667, 1.0, 0.1113], ["Si", 0.3333, 0.3333, 0.1113], ["Si", 0.5, 0.6667, 0.1113], ["Si", 0.5, 0.1667, 0.1113], ["Si", 0.6667, 0.5, 0.1113], ["Si", 0.8333, 0.8333, 0.1113], ["Si", 0.6667, 1.0, 0.1113], ["Si", 0.8333, 0.3333, 0.1113], ["Si", 0.0, 0.6667, 0.1113], ["Si", 0.0, 0.1667, 0.1113], ["C", 0.1667, 0.6667, 0.1253], ["C", 0.3333, 0.0, 0.1253], ["C", 0.1667, 0.1667, 0.1253], ["C", 0.3333, 0.5, 0.1253], ["C", 0.5, 0.8333, 0.1253], ["C", 0.5, 0.3333, 0.1253], ["C", 0.6667, 0.6667, 0.1253], ["C", 0.8333, 0.0, 0.1253], ["C", 0.6667, 0.1667, 0.1253], ["C", 0.8333, 0.5, 0.1253], ["C", 0.0, 0.8333, 0.1253], ["C", 0.0, 0.3333, 0.1253], ["Si", 0.1667, 0.6667, 0.167], ["Si", 0.3333, 0.0, 0.167], ["Si", 0.1667, 0.1667, 0.167], ["Si", 0.3333, 0.5, 0.167], ["Si", 0.5, 0.8333, 0.167], ["Si", 0.5, 0.3333, 0.167], ["Si", 0.6667, 0.6667, 0.167], ["Si", 0.8333, 0.0, 0.167], ["Si", 0.6667, 0.1667, 0.167], ["Si", 0.8333, 0.5, 0.167], ["Si", 0.0, 0.8333, 0.167], ["Si", 0.0, 0.3333, 0.167], ["C", 1.0, 0.5, 0.1808], ["C", 0.1667, 0.8333, 0.1808], ["C", 0.0, 0.0, 0.1808], ["C", 0.1667, 0.3333, 0.1808], ["C", 0.3333, 0.6667, 0.1808], ["C", 0.3333, 0.1667, 0.1808], ["C", 0.5, 0.5, 0.1808], ["C", 0.6667, 0.8333, 0.1808], ["C", 0.5, 1.0, 0.1808], ["C", 0.6667, 0.3333, 0.1808], ["C", 0.8333, 0.6667, 0.1808], ["C", 0.8333, 0.1667, 0.1808], ["Si", 1.0, 0.5, 0.2227], ["Si", 0.1667, 0.8333, 0.2227], ["Si", 0.0, 0.0, 0.2227], ["Si", 0.1667, 0.3333, 0.2227], ["Si", 0.3333, 0.6667, 0.2227], ["Si", 0.3333, 0.1667, 0.2227], ["Si", 0.5, 0.5, 0.2227], ["Si", 0.6667, 0.8333, 0.2227], ["Si", 0.5, 1.0, 0.2227], ["Si", 0.6667, 0.3333, 0.2227], ["Si", 0.8333, 0.6667, 0.2227], ["Si", 0.8333, 0.1667, 0.2227], ["C", 0.1667, 0.6667, 0.2366], ["C", 0.3333, 0.0, 0.2366], ["C", 0.1667, 0.1667, 0.2366], ["C", 0.3333, 0.5, 0.2366], ["C", 0.5, 0.8333, 0.2366], ["C", 0.5, 0.3333, 0.2366], ["C", 0.6667, 0.6667, 0.2366], ["C", 0.8333, 0.0, 0.2366], ["C", 0.6667, 0.1667, 0.2366], ["C", 0.8333, 0.5, 0.2366], ["C", 0.0, 0.8333, 0.2366], ["C", 0.0, 0.3333, 0.2366], ["H", 0.1667, 0.6667, 0.2603], ["H", 0.3333, 0.0, 0.2603], ["H", 0.1667, 0.1667, 0.2603], ["H", 0.3333, 0.5, 0.2603], ["H", 0.5, 0.8333, 0.2603], ["H", 0.5, 0.3333, 0.2603], ["H", 0.6667, 0.6667, 0.2603], ["H", 0.8333, 0.0, 0.2603], ["H", 0.6667, 0.1667, 0.2603], ["H", 0.8333, 0.5, 0.2603], ["H", 0.0, 0.8333, 0.2603], ["H", 0.0, 0.3333, 0.2603], ["Al", 0.3742, 0.6484, 0.7174], ["Al", 0.077, 0.7194, 0.8831], ["N", 0.6713, 0.1484, 0.8908], ["O", 0.8536, 0.0176, 0.797], ["Al", 0.6412, 0.3031, 0.8898], ["Al", 0.1616, 0.4871, 0.6685], ["O", 0.1843, 0.6563, 0.695], ["N", 0.013, 0.6156, 0.7654], ["O", 0.2478, 0.8479, 0.7928], ["Al", 0.2641, 0.4263, 0.8276], ["N", 0.1459, 0.1325, 0.9029], ["Al", 0.2625, 0.0653, 0.8852], ["N", 0.1185, 0.3813, 0.8569], ["N", 0.3726, 0.7423, 0.7544], ["N", 0.4571, 0.091, 0.7501], ["N", 0.5431, 0.3997, 0.6918], ["Al", 0.172, 0.168, 0.9423], ["Al", 0.153, 0.3364, 0.7211], ["Al", 0.7211, 0.0559, 0.7772], ["N", 0.1785, 0.8367, 0.6476], ["O", 0.3349, 0.0621, 0.6932], ["N", 0.5009, 0.5231, 0.6433], ["N", 0.3453, 0.9885, 0.9083], ["Al", 0.3743, 0.8546, 0.8898], ["Al", 0.6303, 0.6125, 0.8273], ["N", 0.6732, 0.8404, 0.6439], ["Al", 0.1747, 0.489, 0.8927], ["Al", 0.1865, 0.6761, 0.944], ["Al", 0.328, 0.8086, 0.6668], ["Al", 0.0237, 0.3456, 0.9502], ["Al", 0.3448, 0.0049, 0.9463], ["O", 0.9909, 0.4914, 0.6455], ["O", 0.4893, 0.9805, 0.9639], ["Al", 0.0443, 0.4747, 0.8338], ["Al", 0.8135, 0.3266, 0.6601], ["Al", 0.4162, 0.2892, 0.8247], ["Al", 0.67, 0.6588, 0.9442], ["N", 0.6368, 0.6119, 0.9064], ["N", 0.4891, 0.7999, 0.6912], ["Al", 0.5437, 0.7383, 0.7679], ["Al", 0.9593, 0.9412, 0.8834], ["Al", 0.4857, 0.4346, 0.7295], ["Al", 0.4707, 0.4724, 0.8882], ["Al", 0.2355, 0.7454, 0.8257], ["Al", 0.1819, 0.1854, 0.7669], ["O", 0.691, 0.9436, 0.8506], ["Al", 0.2038, 0.6108, 0.772], ["N", 0.181, 0.3338, 0.9629], ["N", 0.2188, 0.5679, 0.8112], ["Al", 0.0808, 0.8363, 0.7739], ["O", 0.0078, 0.0229, 0.9629], ["N", 0.8919, 0.5758, 0.7037], ["Al", 0.4956, 0.6857, 0.6588], ["Al", 0.4569, 0.0606, 0.8254], ["O", 0.8891, 0.3815, 0.8111], ["N", 0.3937, 0.8674, 0.8486], ["O", 0.5006, 0.6023, 0.7399], ["Al", 0.1762, 0.0043, 0.6663], ["Al", 0.4118, 0.9241, 0.7677], ["N", 0.5894, 0.7361, 0.8077], ["N", 0.4502, 0.4621, 0.8444], ["N", 0.3013, 0.4753, 0.6938], ["Al", 0.5134, 0.8358, 0.9461], ["N", 0.3173, 0.6561, 0.6441], ["N", 0.8501, 0.0056, 0.9046], ["O", 0.9974, 0.0606, 0.8507], ["N", 0.6915, 0.9073, 0.7506], ["N", 0.0081, 0.3342, 0.9107], ["Al", 0.146, 0.0719, 0.8275], ["Al", 0.7093, 0.4117, 0.7112], ["O", 0.0379, 0.892, 0.8106], ["N", 0.0199, 0.8685, 0.6893], ["O", 0.1698, 0.3447, 0.6434], ["N", 0.8322, 0.6713, 0.6458], ["Al", 0.6043, 0.2479, 0.7666], ["O", 0.9252, 0.6567, 0.9058], ["O", 0.1766, 0.0138, 0.7588], ["Al", 0.6845, 0.9881, 0.8873], ["N", 0.7164, 0.4447, 0.8624], ["O", 0.7671, 0.3846, 0.9211], ["N", 0.6612, 0.3443, 0.6433], ["O", 0.632, 0.3137, 0.9665], ["N", 0.7929, 0.035, 0.6928], ["Al", 0.3439, 0.4993, 0.9457], ["N", 0.551, 0.9898, 0.7989], ["Al", 0.8098, 0.5945, 0.768], ["N", 0.3455, 0.6705, 0.9613], ["N", 0.0164, 0.5183, 0.9605], ["Al", 0.8495, 0.8477, 0.664], ["Al", 0.0451, 0.5706, 0.7233], ["Al", 0.9397, 0.3938, 0.7713], ["Al", 0.7696, 0.6152, 0.8822], ["Al", 0.8158, 0.1976, 0.7145], ["N", 0.8175, 0.1706, 0.6424], ["O", 0.4854, 0.3105, 0.906], ["N", 0.2026, 0.6768, 0.9031], ["N", 0.5016, 0.4956, 0.9626], ["Al", 0.9535, 0.1546, 0.6664], ["N", 0.7814, 0.2311, 0.7572], ["N", 0.301, 0.2781, 0.7357], ["N", 0.0536, 0.6534, 0.8445], ["Al", 0.0438, 0.2146, 0.8841], ["Al", 0.5038, 0.3323, 0.9454], ["O", 0.4969, 0.9893, 0.6457], ["N", 0.0026, 0.0241, 0.6466], ["N", 0.3247, 0.477, 0.9072], ["Al", 0.0003, 0.702, 0.6685], ["N", 0.6542, 0.4319, 0.7495], ["Al", 0.6556, 0.5083, 0.6582], ["Al", 0.319, 0.1053, 0.7306], ["Al", 0.3543, 0.3731, 0.6653], ["N", 0.845, 0.1743, 0.9592], ["N", 0.8217, 0.6535, 0.9623], ["N", 0.6965, 0.249, 0.6941], ["Al", 0.8897, 0.7526, 0.7155], ["Al", 0.5032, 0.213, 0.6728], ["Al", 0.6646, 0.9986, 0.6609], ["O", 0.1943, 0.835, 0.9632], ["N", 0.8962, 0.789, 0.7555], ["Al", 0.8209, 0.9212, 0.8306], ["O", 0.734, 0.7484, 0.6979], ["N", 0.8196, 0.7672, 0.8544], ["O", 0.0129, 0.1373, 0.7496], ["N", 0.7727, 0.5826, 0.8078], ["Al", 0.811, 0.2458, 0.9173], ["N", 0.2327, 0.2497, 0.8061], ["O", 0.5247, 0.854, 0.9078], ["Al", 0.8807, 0.955, 0.7603], ["Al", 0.9312, 0.7195, 0.8294], ["Al", 0.7345, 0.4054, 0.8242], ["N", 0.3334, 0.1921, 0.648], ["Al", 0.6681, 0.8667, 0.7109], ["N", 0.6769, 0.8364, 0.9608], ["Al", 0.5399, 0.8577, 0.8265], ["Al", 0.8732, 0.5491, 0.9387], ["N", 0.3229, 0.1116, 0.8455], ["N", 0.1069, 0.4502, 0.7471], ["Al", 0.8434, 0.0039, 0.9446], ["N", 0.0049, 0.3132, 0.6931], ["N", 0.3313, 0.1627, 0.9613], ["O", 0.0943, 0.8915, 0.8769], ["N", 0.5617, 0.2574, 0.8089]]}, "structure_after_r2scan": {"lattice_angstrom": [[9.228, 5.328, 0.0], [-9.228, 5.328, 0.0], [0.0, 0.0, 45.231]], "sites_fractional": [["Si", 0.9977, 0.499, 0.606], ["Si", 0.1691, 0.8345, 0.6081], ["Si", 0.0012, 0.0073, 0.6077], ["Si", 0.167, 0.3355, 0.6055], ["Si", 0.3277, 0.6639, 0.6057], ["Si", 0.3337, 0.1744, 0.6087], ["Si", 0.4999, 0.5058, 0.6048], ["Si", 0.6697, 0.8353, 0.6052], ["Si", 0.4984, 0.9992, 0.6066], ["Si", 0.6629, 0.3347, 0.6051], ["Si", 0.8355, 0.669, 0.6067], ["Si", 0.8302, 0.167, 0.6042], ["C", 0.163, 0.6666, 0.5924], ["C", 0.3339, 0.004, 0.5941], ["C", 0.1675, 0.1697, 0.5926], ["C", 0.3316, 0.5009, 0.5912], ["C", 0.4982, 0.8331, 0.5924], ["C", 0.4978, 0.3363, 0.5919], ["C", 0.6694, 0.6689, 0.5914], ["C", 0.8345, 0.0023, 0.5914], ["C", 0.6623, 0.1663, 0.5917], ["C", 0.8336, 0.501, 0.5922], ["C", 0.0027, 0.8379, 0.5938], ["C", 1.0, 0.3349, 0.592], ["Si", 0.1655, 0.6665, 0.5505], ["Si", 0.3334, 0.0011, 0.5512], ["Si", 0.1669, 0.1669, 0.5508], ["Si", 0.3329, 0.4999, 0.55], ["Si", 0.4996, 0.8333, 0.5505], ["Si", 0.499, 0.3333, 0.5504], ["Si", 0.6675, 0.667, 0.5501], ["Si", 0.8338, 0.0001, 0.5502], ["Si", 0.6651, 0.166, 0.5502], ["Si", 0.8337, 0.5005, 0.5504], ["Si", 0.0006, 0.8343, 0.5512], ["Si", 0.0003, 0.3338, 0.5502], ["C", 0.1667, 0.5, 0.5364], ["C", 0.3333, 0.8333, 0.5364], ["C", 0.1667, 1.0, 0.5364], ["C", 0.3333, 0.3333, 0.5364], ["C", 0.5, 0.6667, 0.5364], ["C", 0.5, 0.1667, 0.5364], ["C", 0.6667, 0.5, 0.5364], ["C", 0.8333, 0.8333, 0.5364], ["C", 0.6667, 1.0, 0.5364], ["C", 0.8333, 0.3333, 0.5364], ["C", 0.0, 0.6667, 0.5364], ["C", 0.0, 0.1667, 0.5364], ["Si", 0.1667, 0.5, 0.4945], ["Si", 0.3333, 0.8333, 0.4945], ["Si", 0.1667, 1.0, 0.4945], ["Si", 0.3333, 0.3333, 0.4945], ["Si", 0.5, 0.6667, 0.4945], ["Si", 0.5, 0.1667, 0.4945], ["Si", 0.6667, 0.5, 0.4945], ["Si", 0.8333, 0.8333, 0.4945], ["Si", 0.6667, 1.0, 0.4945], ["Si", 0.8333, 0.3333, 0.4945], ["Si", 0.0, 0.6667, 0.4945], ["Si", 0.0, 0.1667, 0.4945], ["C", 0.1667, 0.6667, 0.4806], ["C", 0.3333, 0.0, 0.4806], ["C", 0.1667, 0.1667, 0.4806], ["C", 0.3333, 0.5, 0.4806], ["C", 0.5, 0.8333, 0.4806], ["C", 0.5, 0.3333, 0.4806], ["C", 0.6667, 0.6667, 0.4806], ["C", 0.8333, 0.0, 0.4806], ["C", 0.6667, 0.1667, 0.4806], ["C", 0.8333, 0.5, 0.4806], ["C", 0.0, 0.8333, 0.4806], ["C", 0.0, 0.3333, 0.4806], ["Si", 0.1667, 0.6667, 0.4389], ["Si", 0.3333, 0.0, 0.4389], ["Si", 0.1667, 0.1667, 0.4389], ["Si", 0.3333, 0.5, 0.4389], ["Si", 0.5, 0.8333, 0.4389], ["Si", 0.5, 0.3333, 0.4389], ["Si", 0.6667, 0.6667, 0.4389], ["Si", 0.8333, 0.0, 0.4389], ["Si", 0.6667, 0.1667, 0.4389], ["Si", 0.8333, 0.5, 0.4389], ["Si", 0.0, 0.8333, 0.4389], ["Si", 0.0, 0.3333, 0.4389], ["C", 1.0, 0.5, 0.4251], ["C", 0.1667, 0.8333, 0.4251], ["C", 0.0, 0.0, 0.4251], ["C", 0.1667, 0.3333, 0.4251], ["C", 0.3333, 0.6667, 0.4251], ["C", 0.3333, 0.1667, 0.4251], ["C", 0.5, 0.5, 0.4251], ["C", 0.6667, 0.8333, 0.4251], ["C", 0.5, 1.0, 0.4251], ["C", 0.6667, 0.3333, 0.4251], ["C", 0.8333, 0.6667, 0.4251], ["C", 0.8333, 0.1667, 0.4251], ["Si", 1.0, 0.5, 0.3832], ["Si", 0.1667, 0.8333, 0.3832], ["Si", 0.0, 0.0, 0.3832], ["Si", 0.1667, 0.3333, 0.3832], ["Si", 0.3333, 0.6667, 0.3832], ["Si", 0.3333, 0.1667, 0.3832], ["Si", 0.5, 0.5, 0.3832], ["Si", 0.6667, 0.8333, 0.3832], ["Si", 0.5, 1.0, 0.3832], ["Si", 0.6667, 0.3333, 0.3832], ["Si", 0.8333, 0.6667, 0.3832], ["Si", 0.8333, 0.1667, 0.3832], ["C", 0.1667, 0.6667, 0.3693], ["C", 0.3333, 0.0, 0.3693], ["C", 0.1667, 0.1667, 0.3693], ["C", 0.3333, 0.5, 0.3693], ["C", 0.5, 0.8333, 0.3693], ["C", 0.5, 0.3333, 0.3693], ["C", 0.6667, 0.6667, 0.3693], ["C", 0.8333, 0.0, 0.3693], ["C", 0.6667, 0.1667, 0.3693], ["C", 0.8333, 0.5, 0.3693], ["C", 0.0, 0.8333, 0.3693], ["C", 0.0, 0.3333, 0.3693], ["H", 0.1667, 0.6667, 0.3456], ["H", 0.3333, 0.0, 0.3456], ["H", 0.1667, 0.1667, 0.3456], ["H", 0.3333, 0.5, 0.3456], ["H", 0.5, 0.8333, 0.3456], ["H", 0.5, 0.3333, 0.3456], ["H", 0.6667, 0.6667, 0.3456], ["H", 0.8333, 0.0, 0.3456], ["H", 0.6667, 0.1667, 0.3456], ["H", 0.8333, 0.5, 0.3456], ["H", 0.0, 0.8333, 0.3456], ["H", 0.0, 0.3333, 0.3456], ["Si", 0.0001, 0.5017, 0.9993], ["Si", 0.1683, 0.8303, 0.0001], ["Si", 0.0013, 0.9997, 0.9999], ["Si", 0.1697, 0.3301, 0.0007], ["Si", 0.335, 0.6641, 0.9999], ["Si", 0.3331, 0.1649, 0.9999], ["Si", 0.5006, 0.4965, 0.0005], ["Si", 0.6696, 0.8297, 0.9996], ["Si", 0.501, 0.9964, 0.0009], ["Si", 0.6606, 0.3287, 0.0009], ["Si", 0.8306, 0.6602, 0.9983], ["Si", 0.8307, 0.1648, 0.9976], ["C", 0.168, 0.6653, 0.0138], ["C", 0.3342, 0.9981, 0.0135], ["C", 0.1668, 0.1631, 0.0142], ["C", 0.3339, 0.4986, 0.0142], ["C", 0.502, 0.8308, 0.0137], ["C", 0.4966, 0.3302, 0.0151], ["C", 0.6673, 0.6646, 0.014], ["C", 0.8341, 0.9994, 0.013], ["C", 0.6662, 0.1635, 0.0134], ["C", 0.8323, 0.4959, 0.0136], ["C", 0.0007, 0.8314, 0.0122], ["C", 0.9998, 0.3321, 0.0125], ["Si", 0.1667, 0.6662, 0.0557], ["Si", 0.3335, 1.0, 0.0557], ["Si", 0.1669, 0.1661, 0.0559], ["Si", 0.3335, 0.5, 0.0558], ["Si", 0.5005, 0.8326, 0.0557], ["Si", 0.499, 0.3329, 0.0561], ["Si", 0.6668, 0.6662, 0.0555], ["Si", 0.8334, 0.0, 0.0552], ["Si", 0.667, 0.166, 0.0555], ["Si", 0.8331, 0.4993, 0.0554], ["Si", 1.0, 0.8329, 0.0551], ["Si", 0.9994, 0.3331, 0.0551], ["C", 0.1667, 0.5, 0.0695], ["C", 0.3333, 0.8333, 0.0695], ["C", 0.1667, 1.0, 0.0695], ["C", 0.3333, 0.3333, 0.0695], ["C", 0.5, 0.6667, 0.0695], ["C", 0.5, 0.1667, 0.0695], ["C", 0.6667, 0.5, 0.0695], ["C", 0.8333, 0.8333, 0.0695], ["C", 0.6667, 1.0, 0.0695], ["C", 0.8333, 0.3333, 0.0695], ["C", 0.0, 0.6667, 0.0695], ["C", 0.0, 0.1667, 0.0695], ["Si", 0.1667, 0.5, 0.1113], ["Si", 0.3333, 0.8333, 0.1113], ["Si", 0.1667, 1.0, 0.1113], ["Si", 0.3333, 0.3333, 0.1113], ["Si", 0.5, 0.6667, 0.1113], ["Si", 0.5, 0.1667, 0.1113], ["Si", 0.6667, 0.5, 0.1113], ["Si", 0.8333, 0.8333, 0.1113], ["Si", 0.6667, 1.0, 0.1113], ["Si", 0.8333, 0.3333, 0.1113], ["Si", 0.0, 0.6667, 0.1113], ["Si", 0.0, 0.1667, 0.1113], ["C", 0.1667, 0.6667, 0.1253], ["C", 0.3333, 0.0, 0.1253], ["C", 0.1667, 0.1667, 0.1253], ["C", 0.3333, 0.5, 0.1253], ["C", 0.5, 0.8333, 0.1253], ["C", 0.5, 0.3333, 0.1253], ["C", 0.6667, 0.6667, 0.1253], ["C", 0.8333, 0.0, 0.1253], ["C", 0.6667, 0.1667, 0.1253], ["C", 0.8333, 0.5, 0.1253], ["C", 0.0, 0.8333, 0.1253], ["C", 0.0, 0.3333, 0.1253], ["Si", 0.1667, 0.6667, 0.167], ["Si", 0.3333, 0.0, 0.167], ["Si", 0.1667, 0.1667, 0.167], ["Si", 0.3333, 0.5, 0.167], ["Si", 0.5, 0.8333, 0.167], ["Si", 0.5, 0.3333, 0.167], ["Si", 0.6667, 0.6667, 0.167], ["Si", 0.8333, 0.0, 0.167], ["Si", 0.6667, 0.1667, 0.167], ["Si", 0.8333, 0.5, 0.167], ["Si", 0.0, 0.8333, 0.167], ["Si", 0.0, 0.3333, 0.167], ["C", 1.0, 0.5, 0.1808], ["C", 0.1667, 0.8333, 0.1808], ["C", 0.0, 0.0, 0.1808], ["C", 0.1667, 0.3333, 0.1808], ["C", 0.3333, 0.6667, 0.1808], ["C", 0.3333, 0.1667, 0.1808], ["C", 0.5, 0.5, 0.1808], ["C", 0.6667, 0.8333, 0.1808], ["C", 0.5, 1.0, 0.1808], ["C", 0.6667, 0.3333, 0.1808], ["C", 0.8333, 0.6667, 0.1808], ["C", 0.8333, 0.1667, 0.1808], ["Si", 1.0, 0.5, 0.2227], ["Si", 0.1667, 0.8333, 0.2227], ["Si", 0.0, 0.0, 0.2227], ["Si", 0.1667, 0.3333, 0.2227], ["Si", 0.3333, 0.6667, 0.2227], ["Si", 0.3333, 0.1667, 0.2227], ["Si", 0.5, 0.5, 0.2227], ["Si", 0.6667, 0.8333, 0.2227], ["Si", 0.5, 1.0, 0.2227], ["Si", 0.6667, 0.3333, 0.2227], ["Si", 0.8333, 0.6667, 0.2227], ["Si", 0.8333, 0.1667, 0.2227], ["C", 0.1667, 0.6667, 0.2366], ["C", 0.3333, 0.0, 0.2366], ["C", 0.1667, 0.1667, 0.2366], ["C", 0.3333, 0.5, 0.2366], ["C", 0.5, 0.8333, 0.2366], ["C", 0.5, 0.3333, 0.2366], ["C", 0.6667, 0.6667, 0.2366], ["C", 0.8333, 0.0, 0.2366], ["C", 0.6667, 0.1667, 0.2366], ["C", 0.8333, 0.5, 0.2366], ["C", 0.0, 0.8333, 0.2366], ["C", 0.0, 0.3333, 0.2366], ["H", 0.1667, 0.6667, 0.2603], ["H", 0.3333, 0.0, 0.2603], ["H", 0.1667, 0.1667, 0.2603], ["H", 0.3333, 0.5, 0.2603], ["H", 0.5, 0.8333, 0.2603], ["H", 0.5, 0.3333, 0.2603], ["H", 0.6667, 0.6667, 0.2603], ["H", 0.8333, 0.0, 0.2603], ["H", 0.6667, 0.1667, 0.2603], ["H", 0.8333, 0.5, 0.2603], ["H", 0.0, 0.8333, 0.2603], ["H", 0.0, 0.3333, 0.2603], ["Al", 0.3804, 0.6353, 0.7175], ["Al", 0.07, 0.7019, 0.8824], ["N", 0.6701, 0.1365, 0.8891], ["O", 0.8433, 0.9957, 0.7976], ["Al", 0.6367, 0.2895, 0.8895], ["Al", 0.1601, 0.4811, 0.6674], ["O", 0.1651, 0.6456, 0.6919], ["N", 0.0033, 0.5971, 0.7643], ["O", 0.2376, 0.8205, 0.7912], ["Al", 0.2583, 0.4084, 0.8271], ["N", 0.1401, 0.115, 0.9025], ["Al", 0.2589, 0.0488, 0.885], ["N", 0.1122, 0.3627, 0.8566], ["N", 0.3677, 0.7253, 0.7532], ["N", 0.4526, 0.0731, 0.7492], ["N", 0.5389, 0.3896, 0.6913], ["Al", 0.1689, 0.1619, 0.9418], ["Al", 0.1525, 0.3293, 0.7202], ["Al", 0.716, 0.04, 0.7772], ["N", 0.1795, 0.832, 0.6466], ["O", 0.335, 0.0512, 0.6923], ["N", 0.5031, 0.5188, 0.6431], ["N", 0.3431, 0.9737, 0.908], ["Al", 0.3688, 0.8383, 0.8892], ["Al", 0.6235, 0.5955, 0.827], ["N", 0.6733, 0.8363, 0.6433], ["Al", 0.1694, 0.4733, 0.8922], ["Al", 0.181, 0.6695, 0.9434], ["Al", 0.3241, 0.7998, 0.6668], ["Al", 0.0178, 0.338, 0.9499], ["Al", 0.3411, 0.9985, 0.9459], ["O", 0.9907, 0.485, 0.6445], ["O", 0.4867, 0.9762, 0.9635], ["Al", 0.0372, 0.456, 0.8336], ["Al", 0.8138, 0.3208, 0.6599], ["Al", 0.4113, 0.2713, 0.8248], ["Al", 0.6657, 0.6513, 0.9437], ["N", 0.6314, 0.5946, 0.9063], ["N", 0.4851, 0.7886, 0.6909], ["Al", 0.5378, 0.7212, 0.7676], ["Al", 0.9618, 0.9301, 0.8845], ["Al", 0.4819, 0.4163, 0.73], ["Al", 0.4644, 0.4557, 0.8876], ["Al", 0.2288, 0.7262, 0.8252], ["Al", 0.1746, 0.1655, 0.7661], ["O", 0.6839, 0.9238, 0.8504], ["Al", 0.1975, 0.598, 0.7715], ["N", 0.1768, 0.328, 0.9623], ["N", 0.2099, 0.5476, 0.8105], ["Al", 0.0732, 0.8174, 0.7732], ["O", 0.005, 0.0176, 0.9625], ["N", 0.8838, 0.5622, 0.7027], ["Al", 0.497, 0.6815, 0.6582], ["Al", 0.4559, 0.0448, 0.8257], ["O", 0.8825, 0.3651, 0.8107], ["N", 0.388, 0.8498, 0.8479], ["O", 0.499, 0.5852, 0.7397], ["Al", 0.1757, 0.9963, 0.6659], ["Al", 0.4065, 0.9068, 0.7674], ["N", 0.574, 0.7109, 0.807], ["N", 0.4434, 0.4439, 0.8441], ["N", 0.2983, 0.4678, 0.6932], ["Al", 0.5096, 0.8308, 0.9459], ["N", 0.3188, 0.652, 0.6435], ["N", 0.8477, 0.9952, 0.9041], ["O", 0.995, 0.0445, 0.8509], ["N", 0.6856, 0.8916, 0.7503], ["N", 0.0035, 0.3196, 0.9104], ["Al", 0.1424, 0.0539, 0.8271], ["Al", 0.7037, 0.3979, 0.7109], ["O", 0.034, 0.8744, 0.8101], ["N", 0.0203, 0.8585, 0.6891], ["O", 0.169, 0.3411, 0.6426], ["N", 0.8347, 0.666, 0.6454], ["Al", 0.5982, 0.2297, 0.7664], ["O", 0.9193, 0.6407, 0.9053], ["O", 0.1709, 0.9938, 0.7576], ["Al", 0.6797, 0.9738, 0.8868], ["N", 0.7095, 0.4297, 0.8619], ["O", 0.7643, 0.3706, 0.9203], ["N", 0.6625, 0.3405, 0.643], ["O", 0.6316, 0.3142, 0.9659], ["N", 0.7906, 0.027, 0.6923], ["Al", 0.3397, 0.4934, 0.9453], ["N", 0.5445, 0.9718, 0.7986], ["Al", 0.8028, 0.5773, 0.7676], ["N", 0.3413, 0.665, 0.9606], ["N", 0.012, 0.5107, 0.96], ["Al", 0.8509, 0.8403, 0.6637], ["Al", 0.0364, 0.554, 0.7224], ["Al", 0.9354, 0.3792, 0.7712], ["Al", 0.7641, 0.6001, 0.8818], ["Al", 0.8126, 0.1868, 0.7141], ["N", 0.8191, 0.1662, 0.6418], ["O", 0.4803, 0.2961, 0.9056], ["N", 0.1975, 0.662, 0.9024], ["N", 0.4975, 0.4908, 0.9621], ["Al", 0.9533, 0.148, 0.666], ["N", 0.7767, 0.2157, 0.7567], ["N", 0.293, 0.2612, 0.7345], ["N", 0.0469, 0.6354, 0.8439], ["Al", 0.0367, 0.1984, 0.8839], ["Al", 0.501, 0.3281, 0.9447], ["O", 0.5002, 0.988, 0.645], ["N", 0.0024, 0.0177, 0.6464], ["N", 0.3202, 0.4632, 0.9069], ["Al", 0.0059, 0.6925, 0.6687], ["N", 0.6472, 0.4134, 0.749], ["Al", 0.6585, 0.5039, 0.6584], ["Al", 0.3138, 0.087, 0.73], ["Al", 0.3596, 0.3675, 0.666], ["N", 0.8409, 0.1663, 0.9587], ["N", 0.8181, 0.6466, 0.9614], ["N", 0.6933, 0.2378, 0.6932], ["Al", 0.8865, 0.7409, 0.7149], ["Al", 0.5024, 0.2033, 0.6719], ["Al", 0.6664, 0.9955, 0.6602], ["O", 0.1909, 0.8295, 0.9628], ["N", 0.8891, 0.7716, 0.755], ["Al", 0.8213, 0.9094, 0.832], ["O", 0.734, 0.742, 0.6971], ["N", 0.8132, 0.7497, 0.8536], ["O", 0.0043, 0.1151, 0.7503], ["N", 0.7652, 0.565, 0.8072], ["Al", 0.8064, 0.2313, 0.9165], ["N", 0.229, 0.2315, 0.8055], ["O", 0.5205, 0.8415, 0.9075], ["Al", 0.8725, 0.9355, 0.761], ["Al", 0.9242, 0.7013, 0.8288], ["Al", 0.7282, 0.3887, 0.8239], ["N", 0.3335, 0.1866, 0.6475], ["Al", 0.667, 0.8592, 0.7104], ["N", 0.6733, 0.8304, 0.9603], ["Al", 0.5344, 0.8382, 0.826], ["Al", 0.8644, 0.5354, 0.9385], ["N", 0.3188, 0.0927, 0.8451], ["N", 0.1012, 0.4377, 0.7461], ["Al", 0.8402, 0.9965, 0.9444], ["N", 0.0029, 0.3049, 0.6924], ["N", 0.3287, 0.1575, 0.9606], ["O", 0.091, 0.8753, 0.8766], ["N", 0.5562, 0.2393, 0.8086]]}, "definitions": "The barrier for holes is the channel's valence edge less the insulator's, and that for electrons is the insulator's conduction edge less the channel's. By our own rule, the glass's valence edge passes over one filled level for every 20 anions, which in oxides usually puts it 0.2 to 0.7 eV under the highest, and with nitrogen can put it further. Its conduction edge passes over up to as many empty levels that are spread over fewer than ten atoms.", "run_times": ["r²SCAN and HSE06 on the channel's crystal (8 atoms): 8 s on 16 vCPUs (Intel Xeon).", "melt, quench and vibrations of the glass with PET-MAD, 6 runs (135 atoms): 2,981 to 3,969 s each on 4 vCPUs (AMD EPYC).", "r²SCAN relaxation of the glass in the DFT code, 6 runs (135 atoms): 101 to 313 s each on 16 vCPUs (AMD EPYC, Intel Xeon).", "levels of the glass in the DFT code, once with HSE06 and twice with dielectric-dependent PBE0, 6 runs (135 atoms): 125 to 267 s each on 16 vCPUs (AMD EPYC).", "melt and quench of the insulator on the channel with PET-MAD, 10 runs (310 atoms): 708 to 1,739 s each on 16 vCPUs (AMD EPYC, Intel Xeon).", "r²SCAN relaxation of the stack in the DFT code, 10 runs (406 atoms): 131 to 366 s each on 16 vCPUs (AMD EPYC, Intel Xeon)."]}